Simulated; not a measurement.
{"formula": "PtAs2", "space_group": "Pa-3", "property": "an insulator's quasiparticle gap, as photoemission measures it", "method": {"name": "G₀W₀, starting from the crystal as relaxed in r²SCAN", "program": "dft", "settings": {"start": "PBE"}, "as_run": ["G₀W₀ from PBE, by the DFT code, on the structure that r²SCAN relaxed in the DFT code, with the screening's full dependence on frequency and without spin–orbit coupling or phonons."], "by_quantity": ["band gap, least direct gap: G₀W₀ from PBE"], "in_general": "One step of many-body perturbation theory corrects a starting functional's band edges for screened exchange and correlation. Excitons, phonons and spin–orbit coupling, which usually lower absorption edges, are left out. Started from r²SCAN it averaged 0.1 eV above 24 simple solids' measured gaps, and started from HSE06 0.3, scattering by 0.2. Those tests extrapolated the basis, where this calculation takes the DFT code's correction for it, and their errors needn't hold where compact d or f levels form a band edge. The DFT code calculates the quasiparticle levels. Our own scripts extrapolate them in k-points, apply the DFT code's correction for the incomplete basis, interpolate the corrections onto the crystal's denser bands, and for heavy atoms may estimate spin–orbit coupling from its effect in r²SCAN.", "caveats": ["One step of GW depends on its start. From PBE it usually leaves gaps too narrow, most with shallow filled d levels, or where it more than doubles PBE's gap."]}, "notes": ["G₀W₀ from PBE, by the DFT code, on the structure that r²SCAN relaxed in the DFT code, with the screening's full dependence on frequency and without spin–orbit coupling or phonons."], "caution": "Some of these results are doubtful; see the notes after them.", "structure": {"cell": {"a": 6.009}, "sites": [["Pt", "4a", 0, 0, 0], ["As", "8c", 0.384, 0.384, 0.384]], "relaxed_in": "r²SCAN", "starting_structure": "a measured one from the Crystallography Open Database"}, "values": {"band_gap_by_G₀W₀_from_PBE_in_eV": 0.33, "least_direct_gap_by_G₀W₀_from_PBE_in_eV": 1.08, "excess_of_the_least_direct_gap_over_the_band_gap_by_G₀W₀_from_PBE_in_eV": 0.75}, "notes_on_the_results": {"notes": ["Band gap by G₀W₀: 0.33 eV, indirect, from a point near k = (0.37, 0.37, 0) to R. The least direct gap is 1.08 eV, at R. Here k is in the reciprocal axes of the conventional cell.", "In PBE, G₀W₀'s two edge states lie 0.17 eV apart. With bare exact exchange in place of PBE's exchange and correlation they would lie 3.6 eV apart, so screening takes back 3.3 eV. The quasiparticles' weights Z are 0.78 at the top and 0.77 at the bottom.", "Convergence: 54 k-points, with the screening and the empty bands cut off at 100 eV, give an unconverged 0.79 eV between the final edge states. Extrapolating the mesh, from 32 and 54 points, changes that by 0.00 eV. The DFT code's own correction for the incomplete basis, taken from two further runs on that finer mesh, one without it and one with it and with the program's own choice of bands and screening cutoff, changes those states' separation by −0.46 eV. An edge lies between the mesh's points, where the correction is interpolated. The numerical error is about ±0.25 eV, mostly from the basis. That error's share from the basis isn't measured for this crystal, but is taken as 40% of the correction, and at least 0.25 eV.", "So narrow a gap in PBE screens too strongly, and one step of GW from it is unreliable. The compact d levels of Pt converge very slowly with the basis in GW, so where they form a band edge, the gap rests on the DFT code's correction for that basis, and may be off by a few tenths of an eV. But its accuracy isn't established for Pt, where the error may be larger. Spin–orbit coupling changes r²SCAN's gap by under 0.02 eV."], "on_the_method": {"caveats": ["So narrow a gap in PBE screens too strongly, and one step of GW from it is unreliable. The compact d levels of Pt converge very slowly with the basis in GW, so where they form a band edge, the gap rests on the DFT code's correction for that basis, and may be off by a few tenths of an eV. But its accuracy isn't established for Pt, where the error may be larger.", "An edge lies between the mesh's points, where the correction is interpolated. The numerical error is about ±0.25 eV, mostly from the basis. That error's share from the basis isn't measured for this crystal, but is taken as 40% of the correction, and at least 0.25 eV."], "uncertainty_of_the_calculation": {"band gap": "0.25 eV"}}}, "run_times": {"this_calculation": ["G₀W₀@PBE quasiparticle energies with their ground state (12 atoms, 32 k-points, 589 bands, 100 eV screening cutoff): 4.5 min on 4 vCPUs (AMD EPYC).", "G₀W₀@PBE quasiparticle energies with their ground state (12 atoms, 54 k-points, 589 bands, 100 eV screening cutoff): 4.8 min on 16 vCPUs (AMD EPYC).", "G₀W₀@PBE quasiparticle energies without the basis correction, with their ground state (12 atoms, 54 k-points, 589 bands, 100 eV screening cutoff): 86 s on 4 vCPUs (Intel Xeon).", "G₀W₀@PBE quasiparticle energies with the basis correction, with their ground state (12 atoms, 54 k-points, 409 bands, 100 eV screening cutoff): 1.8 min on 4 vCPUs (Intel Xeon).", "r²SCAN single point with band energies, 2 runs (12 atoms, 5×5×5 k-mesh): 7 s (bands at 9 k-points) and 11 s (bands at 2 k-points) on 4 vCPUs (AMD EPYC).", "r²SCAN+SOC single point with band energies (12 atoms, 5×5×5 k-mesh, with a search for the band edges over many further k-points): 2.6 min on 16 vCPUs (AMD EPYC).", "Together these used 2.5 vCPU-hours."]}}